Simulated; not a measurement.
{"formula": "MnSb3", "space_group": "Im-3", "property": "electric field gradients and quadrupole couplings", "method": {"name": "r²SCAN+rVV10", "program": "dft", "known_error": "In our tests on 74 crystals, none a known magnet or with a U, 83 quadrupole couplings lay typically 10% from the measured ones, but small ones can be far off, and in four salts with nearly degenerate d orbitals Fe's Mössbauer splittings were mostly 1.6 to 3 times too large."}, "notes": ["The gradients are for atoms at rest. Vzz is the tensor's principal value of largest size. A coupling is the size of eQVzz/h, for the isotope's tabulated quadrupole moment Q (Stone, IAEA, INDC(NDS)-0833, 2021).", "Spin–orbit coupling is left out, which can move the gradients at and beside Sb. In our tests it moved some heavy elements' by next to nothing, and Bi's in Bi₂Se₃ by over half.", "The remaining notes are on the crystal's structure and ground state.", "r²SCAN+rVV10 can give a metal moments that are too large, or that the real one lacks, and can choose the wrong order."], "caution": "Some of these results are doubtful; see the notes after them.", "structure": {"cell": {"a": 9.547}, "sites": [["Mn", "8c", 0.25, 0.25, 0.25], ["Sb", "24g", 0, 0.15, 0.345]], "relaxed_in": "r²SCAN+rVV10", "starting_structure": "a calculated one, made by putting other elements into a structure from the Materials Project or the Crystallography Open Database and relaxing it with the learned potential PET-OMat"}, "values": {"sites": {"Mn": {"Vzz_1e21_V_per_m2": 0.82, "asymmetry": 0.37, "isotope": "55Mn", "quadrupole_coupling_size_MHz": 6.51, "highest_NQR_line_MHz": 1.9}, "Sb": {"Vzz_1e21_V_per_m2": -21.5, "asymmetry": 0.7, "Vzz_axis": "along ⟨100⟩", "isotope": "121Sb", "quadrupole_coupling_size_MHz": 283, "highest_NQR_line_MHz": 78.6}}}, "ground_state": {"method": "r²SCAN+rVV10", "program": "dft", "energy_above_hull_meV_per_atom": 65, "magnetic_order": "antiferromagnetic"}, "notes_on_the_results": {"notes": ["By Löwdin's projections, Sb's p orbital along the axis of Vzz holds 1.32 electrons, and the two across it 1.06 each on average. These counts move charge from anions to cations, so they compare only between sites with like neighbours, and to about 0.03 electron. In our tests such counts followed large changes of a gradient, but not always those of about 10%.", "At Mn, a coarser mesh of k-points may change the gradient by up to a quarter, or by 0.04 × 10²¹ V/m² where it is small.", "The gradients are those of the magnetic state, whose order, uneven filling of the orbitals or slight distortion can give a site a gradient or an asymmetry that the structure's symmetry forbids. Where it makes a site's atoms differ, the largest is given. Vzz runs from −21.5 to −18.6 at Sb. An NQR line leaves out the hyperfine field of that order, which would split it.", "The remaining notes are on the crystal's structure and ground state.", "In its magnetic order, a distortion strains the crystal by up to 0.5% and shifts atoms by up to 0.01 Å, which is averaged out in the structure that is given."]}, "run_times": {"this_property": ["r²SCAN+rVV10 single point with electric field gradients, 2 runs (32 atoms, spin-polarised): 1.9 min (54 k-points) and 4.0 min (128 k-points) on 16 vCPUs (Intel Xeon).", "r²SCAN+rVV10 single point (32 atoms, 108 k-points, spin-polarised): 4.5 min on 16 vCPUs (Intel Xeon).", "Together these used 2.8 vCPU-hours."]}}